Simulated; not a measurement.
{"material": "amorphous In₄₈Sn₄₅Ga₇ oxide", "nominal_atomic_percent": {"Ga": 2.57, "In": 17.61, "O": 63.3, "Sn": 16.51}, "how_its_cells_were_made": "The learned potential PET-MAD-S 1.6 cooled 6 melts of about 100 atoms (starting temperature 3300 to 3900 K) at 79 to 220 K/ps, with its pressure corrected to DFT's, to 45% of their starting temperature, and then to 300 K in a few ps. VASP, in r²SCAN+rVV10 without spin, then relaxed each glass's atoms and volume at 0 K. Springs kept the hot anions from pairing. So fast a quench leaves more disorder than a real glass has, and the composition may really crystallise or unmix.", "cells": 6, "density": {"method": "The volume that VASP's r²SCAN+rVV10 gave after the learned potential's quench.", "known_error": "It was 4% from the measured density (root mean square) in 45 oxide glasses and dense films.", "g_per_cm3": 6.66}, "thermal_conductivity": {"method": "Calculated by the harmonic theory of Allen and Feldman, in r²SCAN+rVV10 without spin, by our plane-wave PAW DFT code. That relaxed each cell's atoms again at its volume, to 0.003 eV/Å, and found its force constants by perturbation theory, at 500 eV and Γ. They were interpolated to 4×4×4 wavevectors, with the long-ranged forces of the Born charges. A mode's diffusivity sums its couplings to the others by the heat flux, and we gave that sum's delta function a Gaussian's standard deviation of 1 to 1.1 meV, which is four spacings of the lower half of the modes. The modes have Bose–Einstein statistics, and the structure is frozen at every temperature. Anharmonicity, the long free paths of sound waves, any electrons' heat and a film's interfaces are left out.", "known_error": "It usually reads low, and it failed its check on films. For about 55 bulk oxide glasses at room temperature, it gave a median 0.8 of the measured value, and 0.65 to 1.1 for eight in ten. About a quarter of those were measured as diffusivities, which we multiplied by our own heat capacities. For 19 oxide and nitride films the median was 0.8 too, but that range was 0.5 to 1.6, and it predicted the changes between one laboratory's films no better than assuming none. In–Zn and In–Ga–Zn oxides read 0.45 to 0.75, and no oxide of Hf or Zr could be checked. Other temperatures are nearly unchecked, and the cold values can be much lower still, as Si₃N₄'s was at 100 K.", "numerical_tests": "In tests on three to fourteen oxide cells each, other k-points, a higher cutoff or HSE06 moved the value at 300 K by under 2%. Twice the atoms moved Al₂O₃'s by 2%, and SiO₂'s by −1 ± 8%. VASP's force constants, with our own sum, agreed within 3% in two cells.", "at_300_k_w_per_m_k": 0.803, "its_standard_error_over_the_cells": 0.02, "by_cell_at_300_k_w_per_m_k": {"1": 0.817, "2": 0.737, "3": 0.79, "4": 0.839, "5": 0.799, "6": 0.835}, "thermal_diffusivity_at_300_k_mm2_per_s": 0.325, "by_temperature_w_per_m_k": {"100 K": 0.441, "150 K": 0.584, "200 K": 0.684, "250 K": 0.754, "300 K": 0.803, "400 K": 0.862, "500 K": 0.895, "600 K": 0.914}}, "minimum_thermal_conductivity": {"method": "Cahill and Pohl's formula, for comparison, with the speeds of sound from Voigt's averages of VASP's r²SCAN+rVV10 elastic constants. For those a learned potential proposed how the ions follow a strain.", "known_error": "For about 75 oxides and nitrides, the value at 300 K was a median 1.0 times the measured one, and 0.7 to 1.6 for eight in ten. Such cells' Young's moduli average about a fifth under the measured ones, so the speeds are probably a tenth low.", "longitudinal_and_transverse_speeds_km_per_s": [5.04, 2.59], "at_300_k_w_per_m_k": 0.92, "at_high_temperature_w_per_m_k": 1.0}, "thermodynamics": {"method": "Our harmonic sums over the same r²SCAN+rVV10 modes of our DFT code, at constant volume.", "known_error": "They weren't checked against measurements. They leave out anharmonicity, expansion, the glass transition and the configurational entropy.", "heat_capacity_j_per_g_k": {"100 K": 0.161, "150 K": 0.237, "200 K": 0.296, "250 K": 0.34, "300 K": 0.371, "400 K": 0.411, "500 K": 0.434, "600 K": 0.447}, "vibrational_entropy_at_300_k_j_per_k_and_mole_of_atoms": 20.9, "zero_point_energy_mev_per_atom": 65.1}, "vibrations": {"method": "Our sums over the same harmonic r²SCAN+rVV10 modes and Allen–Feldman diffusivities of our DFT code, with the cells pooled. A participation ratio is 1 where all atoms share a mode's energy equally.", "known_error": "They weren't checked against measurements. In four cells of various glasses, VASP's wavenumbers agreed within about 5 cm⁻¹ (root mean square). So small a cell describes the lowest band poorly, and overstates a localised mode's participation ratio.", "columns": ["per cent of the modes", "their mean diffusivity in mm²/s", "per cent of the conductivity at 300 K", "their mean participation ratio at Γ", "per cent of the infrared intensity at Γ, by the Born charges of every cell"], "by_wavenumber_per_cm": {"0 to 50": [1.7, 0.839, 5.8, 0.16, 0.2], "50 to 100": [8.3, 0.499, 16.4, 0.27, 1.2], "100 to 150": [11.0, 0.433, 18.5, 0.31, 2.1], "150 to 200": [9.7, 0.385, 14.1, 0.37, 4.4], "200 to 250": [9.3, 0.302, 10.2, 0.39, 6.9], "250 to 300": [7.9, 0.233, 6.4, 0.37, 8.0], "300 to 350": [6.2, 0.213, 4.4, 0.31, 8.3], "350 to 400": [6.0, 0.222, 4.1, 0.27, 11.7], "400 to 450": [5.9, 0.243, 4.1, 0.26, 13.6], "450 to 500": [6.4, 0.273, 4.6, 0.28, 13.3], "500 to 550": [6.2, 0.265, 4.0, 0.26, 9.5], "550 to 600": [5.9, 0.252, 3.2, 0.24, 7.8], "600 to 650": [5.4, 0.213, 2.3, 0.21, 5.6], "650 to 700": [4.9, 0.156, 1.4, 0.17, 3.5], "700 to 750": [3.5, 0.088, 0.5, 0.09, 2.6], "750 to 800": [1.4, 0.029, 0.1, 0.04, 1.0], "800 to 850": [0.2, 0.011, 0.0, 0.02, 0.3], "850 to 900": [0.1, 0.004, 0.0, 0.01, 0.1]}}, "dielectric_response": {"method": "Perturbation theory in r²SCAN+rVV10 by our DFT code, on a shifted 2×2×2 mesh, with the ions' part from the harmonic modes at Γ. One soft mode can dominate that part in a cell, so these are medians over every cell.", "known_error": "These weren't themselves checked against measurements. In 356 oxide cells both constants were a median 2% above those of a method in VASP, whose static constant erred by about 25% against measured oxides. That one was 1.6 to 1.8 times too high for five of nine films with much La or Zr, and only 0.4 to 0.6 of the four highest measured constants, those of Nb₂O₅, SrTa₂O₆, LaLuO₃ and a bismuth borate.", "electronic_dielectric_constant": 4.37, "static_dielectric_constant": 14.8, "mean_born_charges_e": {"Ga": 3.07, "In": 3.33, "O": -2.11, "Sn": 4.07}}, "notes_on_the_results": {"remarks": ["1 of the 6 melts showed Bragg peaks at first, and ended amorphous only when cooled again, faster."]}, "run_times": ["r²SCAN+rVV10 relaxation, perturbation theory with a field and Allen–Feldman sums in our DFT code, 6 runs (98 to 101 atoms): 589 to 1,188 s each on 16 vCPUs (AMD EPYC)."]}